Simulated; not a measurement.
{"formula": "KSn2VCl8", "space_group": "P-1", "property": "refractive index and optical absorption", "method": {"name": "r²SCAN+U+rVV10 by independent particles, moved to HSE06's gap, without excitons, local fields, phonons or spin–orbit coupling", "program": "dft", "known_error": "We have no test on magnets, and in our tests on 54 other crystals with direct gaps over 1.2 eV, it missed the refractive index measured below the gap by 3% on average."}, "notes": ["In a magnet one shift for all transitions is crude, and those within an ion's own shell, which colour many such crystals, are missing.", "HSE06 can hold up moments and open a false gap in a compound that is really a metal, as many with one d electron or a mixed valence are.", "The onsets share the error of HSE06's gap. In our tests on 44 magnetic insulators of 3d metals, HSE06 missed the measured gap, mostly an edge of absorption, by 0.7 eV on average, and was usually too wide.", "Coordinates of k are in the reciprocal axes of the conventional cell.", "The remaining notes are on the crystal's structure and ground state.", "In our tests on five chlorides and bromides, the gap in r²SCAN with a U was up to 1.5 eV too narrow.", "r²SCAN+U+rVV10 can choose the wrong magnetic order, or give one to a crystal that really has none."], "caution": "The crystal's structure or ground state is in some doubt; see the notes after the results.", "values": {"refractive_index_at_long_wavelengths": 1.95, "electronic_permittivity": 3.81, "refractive_index_at_589_nm": 2.02, "refractive_index_at_589_nm_by_polarisation": {"at 49° from a": 1.97, "at 23° from c": 2.01, "at 36° from b": 2.07}, "birefringence_at_long_wavelengths": 0.08, "birefringence_at_589_nm": 0.103, "abbe_number": null, "onset_of_direct_absorption_at_1_per_μm_eV": 2.95, "onset_above_band_gap_eV": 0.53, "onset_of_direct_absorption_at_10_per_μm_eV": 4.21, "direct_absorption_at_589_nm_per_μm": 0, "efficiency_of_an_ideal_solar_cell_0.5_μm_thick_by_direct_absorption_percent": 5.2}, "structure": {"cell": {"a": 6.354, "b": 6.49, "c": 8.19, "alpha": 87.18, "beta": 72.48, "gamma": 95.45}, "sites": [["K", "1a", 0, 0, 0], ["Sn", "2i", 0.3654, 0.4493, 0.2699], ["V", "1b", 0, 0, 0.5], ["Cl", "2i", 0.0986, 0.694, 0.6118], ["Cl", "2i", 0.2226, 0.1973, 0.6318], ["Cl", "2i", 0.2514, 0.5654, 0.0023], ["Cl", "2i", 0.3223, 0.0431, 0.2343]], "relaxed_in": "r²SCAN+U+rVV10 (U = 1 eV on V)", "starting_structure": "a calculated one from the Alexandria database"}, "ground_state": {"method": "r²SCAN+U+rVV10", "program": "dft", "energy_above_hull_meV_per_atom": 42, "magnetic_order": "ferromagnetic", "kind_of_order_is_decided_in_this_method": false}, "notes_on_the_results": {"notes": ["Every transition is moved up by 1.16 eV, which makes the least direct gap 2.53 eV, as in HSE06. The band gap in HSE06 is 2.42 eV, and without phonons nothing is absorbed between the two.", "The transition across r²SCAN+U+rVV10's least direct gap, at the zone-boundary point k = (0, 0, 0.5), is forbidden or nearly so: its Kane energy 2|p|²/m is under 0.01 eV. No transition at that point up to 3.0 eV higher has a mean Kane energy of 1 eV.", "Direct absorption that is under 1 per μm, but can still matter in a thick piece, begins at the least direct gap of 2.53 eV.", "Some polarisation reaches 1 per μm at 2.70 eV, and at 4.12 eV all of them do, a spread of 1.41 eV. The first polarisation lies at 41° from a and the last at 53° from c, 54° apart. In between, the strongest absorption falls back to 0.73 per μm, at 2.84 eV.", "Up to 10 eV, the mean ε₂, smoothed by 0.1 eV, has peaks of 0.78 at 4.2 eV and 7.0 at 6.9 eV.", "The mean index rises by 0.0628 from 656 to 486 nm, for an Abbe number of 16.2, which doesn't count, since the crystal absorbs at or near those wavelengths.", "Sunlight (AM1.5G) offers 7.3 mA/cm² above the band gap of 2.42 eV, of which a film 500 nm thick on a mirror, with no reflection at its front, absorbs 2.7 by direct transitions. With only the radiative loss of a perfect absorber with that gap, a film's efficiency would be 5.2%.", "The remaining notes are on the crystal's structure and ground state.", "The crystal's relaxation moved far from the starting structure.", "The magnetic order is undecided, since the lowest states are too close to rank with confidence.", "The gap depends on the order: in r²SCAN+U+rVV10 and on the same k-points, another state, with opposed spins and no net moment, has a gap that is 0.19 eV wider."]}, "run_times": {"this_property": ["HSE06 single point with band energies (12 atoms, 24 k-points, bands at 5 k-points, spin-polarised): 26 s on 16 vCPUs (AMD EPYC).", "r²SCAN+U+rVV10 single point with independent-particle optics (12 atoms, 144 k-points, 36-point k-mesh for the optics, 117 bands, k·p interpolation between the k-points, spin-polarised): 74 s on 16 vCPUs (Intel Xeon).", "r²SCAN+U+rVV10 single point with independent-particle optics (12 atoms, 144 k-points, 1 k-point for the optics, 24 empty bands, spin-polarised): 99 s on 16 vCPUs (Intel Xeon).", "Together these used 53 vCPU-minutes."]}}